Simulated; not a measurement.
{"formula": "Ba4B2ON4", "space_group": "Cmce", "property": "point defect", "of": {"defect": "N on B's site"}, "method": {"name": "r²SCAN supercell at one k-point, searched from several starting structures in PBEsol, relaxed in VASP, given its energies by single points in our DFT code, corrected for its size, and set against HSE06's band edges", "program": "VASP 6.6.1 for the supercells' structures, with our DFT code for their energies, our DFT code for the band edges and the permittivity, and pydefect 0.10.1 for the correction", "known_error": "This sort of defect wasn't checked systematically, but donors' levels deeper than 0.1 eV were 0.4 eV from measured ones on average, and anion vacancies' 0.6 eV; formation energies were 0.5 eV off for Schottky and Frenkel pairs, nearly all in halides, and a like calculation of neutral oxygen vacancies was 0.8 eV off. All those tests but the oxygen vacancies' had VASP's energies for the supercells, and not our DFT code's. The cells weren't relaxed again in our DFT code, which would usually change the energies only slightly. A capture's relaxation and emission peak are more sensitive to that."}, "notes": ["Charges from +2 to −2 were calculated, in a supercell of 66 atoms whose images lie 10.3 Å apart. There, at one mean-value k-point, away from Γ, VASP relaxed 19 defect structures with PBEsol, and then, with r²SCAN, the best at each charge that the defect held. A relaxation stops, often at its first step in the second functional, once it is predicted to gain under 4 meV more in the first or 8 meV in the second, and that gain is counted. One that runs out of steps may have up to 50 meV left. The size correction (after Kumagai and Oba) uses a static permittivity of 16.3 to 18.0 by axis.", "The remaining notes are on the crystal's structure and ground state.", "The gap in r²SCAN is typically 20 to 30% too narrow, by our tests."], "caution": "Some of these results are doubtful; see the notes after them.", "structure": {"cell": {"a": 15.813, "b": 7.295, "c": 7.323}, "sites": [["Ba", "8d", 0.1741, 0, 0], ["Ba", "8f", 0, 0.1936, 0.3065], ["B", "8d", 0.3623, 0, 0], ["O", "4a", 0, 0, 0], ["N", "16g", 0.1342, 0.13, 0.6289]], "relaxed_in": "r²SCAN", "starting_structure": "a measured one from the Crystallography Open Database"}, "values": {"host_band_gap_eV": 4.0, "stable_charges": [2, 0, -1, -2], "further_charges_may_be_stable": true, "transition_levels": [{"charges": "+2/0", "above_valence_band_eV": 1.79, "below_conduction_band_eV": 2.21}, {"charges": "0/-1", "above_valence_band_eV": 3.24, "below_conduction_band_eV": 0.77}, {"charges": "-1/-2", "above_valence_band_eV": 3.27, "below_conduction_band_eV": 0.74}], "formation_energy_with_fermi_level_at_valence_band_top_eV": {"+2": -2.1, "+1": -0.3, "0": 1.48, "-1": 4.72, "-2": 7.99}, "formation_energy_with_fermi_level_in_mid_gap_eV": 1.48, "growth_for_these_energies": {"favours_the_defect": "most", "chemical_potentials_from_elements_at_0_K_eV": {"N": -1.03, "B": -2.88}, "in_equilibrium_with": ["N₂ gas at 1000 K and 1 bar", "solid BaO from the Materials Project", "solid Ba₁₂N₇ from our own calculations"]}, "opposite_growth": {"chemical_potentials_from_elements_at_0_K_eV": {"N": -2.43, "B": -0.58}, "in_equilibrium_with": ["solid Ba₃B₂N₄ from the Materials Project", "solid BaB₆ from the Materials Project", "solid Ba₂O from our own calculations"], "adds_to_formation_energy_eV": 3.7}, "unpaired_electrons": {"+2": 0, "0": 0, "-1": 1, "-2": null}, "capture_of_a_carrier": {"charge_before": 2, "captures": "electron", "zero_phonon_line_eV": 2.2, "relaxation_energy_eV": null, "mean_phonon_energy_meV": null, "huang_rhys_factor": null, "classical_barrier_to_nonradiative_capture_eV": null, "emission_peak_if_radiative_eV": null, "emission_width_at_300_K_eV": null}}, "ground_state": {"method": "r²SCAN", "program": "our DFT code", "energy_above_hull_meV_per_atom": 0, "magnetic_order": "none"}, "notes_on_the_results": {"notes": ["Aligned by the mean electrostatic potential, HSE06's valence-band top lies 0.53 eV below r²SCAN's, and its conduction-band bottom 0.27 eV above r²SCAN's, whose gap is 3.20 eV with the supercell's settings. Unless it is said below, a deep level stays put while those edges move, so its depth changes by that edge's shift.", "The formation energies and levels are from single points in our DFT code with r²SCAN, at the same k-point, on the structures that VASP relaxed: the perfect cell's and the defect's at charges of +2, +1, 0, −1 and −2. The elements' energies are our DFT code's too, as the chemical potentials are. The structures, the spins, the orbitals that decide which states count and the relaxation that follows a capture are VASP's. So are r²SCAN's own gap and band edges above, and the energy by which the perfect crystal traps a carrier, which therefore compares only roughly with the energies here.", "The level (+2/0) takes more than one electron at once, but there the charge +1 lies 0.01 eV higher, so near that a negative U isn't shown.", "At a charge of +2, it has 2 N at 1.19 Å, where B had 2 N at 1.34 Å. At a charge of 0, it has 2 N at 1.32 Å, where B had 2 N at 1.34 Å, and lies 0.3 Å off the site. At a charge of −1, with one unpaired electron and 62% of the atoms' spin on two N, it has 2 N at 1.39 Å, where B had 2 N at 1.34 Å, and lies 0.7 Å off the site. At a charge of −2, with two unpaired electrons and 80% of the atoms' spin on two N, it has 1 N at 1.25 Å, where B had 2 N at 1.34 Å (of which 1 N is now 3.48 Å away), and lies 2.0 Å off the site.", "At a charge of +2 the defect can capture an electron from the conduction-band bottom, which frees 2.20 eV. The energy that the atoms then give to phonons is uncertain, since before they move the captured carrier may lie partly in a band, so it isn't given, and nor is what follows from it. Any error in HSE06's gap passes into these energies. This capture is at the level (+2/+1), 1.80 eV above the valence-band top and 2.20 eV below the conduction-band bottom. That isn't among the levels above, since the state at a charge of +1 misses being stable by 0.01 eV where it comes nearest. In that state, with one unpaired electron and 88% of the atoms' spin on three N, it has 2 N at 1.26 Å, where B had 2 N at 1.34 Å. The electron is taken from its band's edge, though by this method it first traps itself in this crystal, by at least 0.18 eV, which would lower the zero-phonon line by as much.", "The spin isn't settled, since with no unpaired electrons the charge of −2 lies only about 0.01 eV higher than with two.", "N₂ and O₂ are taken as no richer than at 1000 K and 1 bar, and all else is at 0 K. With the Fermi level less than 1.05 eV above the valence-band top, or less than 0.01 eV below the conduction-band bottom, its energy is below zero, so it would form until it had pushed the Fermi level back.", "The charge −1 is stable by only 0.02 eV, which is within this method's error, so it may not be stable at all. Each charge's spin was chosen at a k-point that splits degenerate levels, and in PBEsol unless another came close there, so a higher one may be the true one. At a charge of −2 it has moved so far that it is really an interstitial beside a vacancy. Only the nearest neighbours are listed, so longer bonds may be left out. HSE06 often makes so wide a gap too narrow, by a few tenths of an eV or, in the widest, by over 2 eV, so levels may lie further from one edge or both than is given, and one just inside the true gap may be missed. The edges' error also passes into the formation energies of charged states, and of those with a shallow or localised carrier."]}, "run_times": {"this_property": ["Our DFT code, r²SCAN single point (22 atoms, 36 k-points): 8 s on 4 vCPUs (AMD EPYC).", "Our DFT code, HSE06 single point with band energies, 2 runs (22 atoms, 3×3×3 k-mesh): 55 s (bands at 1 k-point) and 2.9 min (bands at 2 k-points) on 16 vCPUs.", "Our DFT code, r²SCAN single point with band energies (22 atoms, 48 k-points, bands at 4 k-points): 15 s on 4 vCPUs (AMD EPYC).", "Our DFT code, r²SCAN DFPT Γ-point phonons, permittivity and Born charges with their ground state (22 atoms, 36 k-points, further k-points of its own for the field's response): 55 s on 16 vCPUs (AMD EPYC).", "pydefect, finite-size charge corrections, 23 runs: 2 to 3 s each on 4 vCPUs (AMD EPYC), summing to 56 s.", "Our DFT code, r²SCAN single point, 6 runs (66 atoms, 1 k-point): from 21 s to 98 s (spin-polarised, charged cell) on 4 vCPUs (Intel Xeon), summing to 4.8 min.", "Its runs, timed or not, include those on the perfect crystal, and any on an element, but not those behind its hull of competing phases."]}}